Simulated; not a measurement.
{"material": "amorphous Ge₃₄Te₄₅Se₂₁", "nominal_atomic_percent": {"Ge": 34.0, "Se": 21.0, "Te": 45.0}, "how_its_cells_were_made": "A learned potential (a NEP) cooled 6 melts of about 100 atoms (starting temperature 1200 K) at 0.7 K/ps, under 0.3 GPa, and another, PET-MAD, annealed them. VASP, in r²SCAN+rVV10 without spin, then relaxed each glass's atoms and volume at 0 K. The melts were cooled under a load, which was chosen to bring six trial glasses near their measured densities. So fast a quench leaves more disorder than a real glass has, and the composition may really crystallise or unmix.", "cells": 6, "density": {"method": "The volume that VASP's r²SCAN+rVV10 gave after the learned potential's quench.", "known_error": "It was about 4% under the measured density in 32 chalcogenide glasses and films.", "g_per_cm3": 5.12}, "thermal_conductivity": {"method": "Calculated by the harmonic theory of Allen and Feldman, in r²SCAN+rVV10 without spin, by our plane-wave PAW DFT code. That relaxed each cell's atoms again at its volume, to 0.003 eV/Å, and found its force constants by perturbation theory, at 300 eV and Γ. They were interpolated to 4×4×4 wavevectors, with the long-ranged forces of the Born charges. Those forces are left out in cells 1, 3, 4, 5 and 6, and the levels there are smeared by 0.05 eV. A mode's diffusivity sums its couplings to the others by the heat flux, and we gave that sum's delta function a Gaussian's standard deviation of 0.31 to 0.33 meV, which is four spacings of the lower half of the modes. The modes have Bose–Einstein statistics, and the structure is frozen at every temperature. Anharmonicity, the long free paths of sound waves, any electrons' heat and a film's interfaces are left out.", "known_error": "It usually reads low, and it failed its check on changes. For about 35 chalcogenide glasses and films at room temperature, it gave a median of about 0.75 of the measured value, and 0.6 to 1.15 for eight in ten. Most bulk selenides read about 0.7, as did Ge₂Sb₂Te₅, the best-measured film, while one laboratory's films and two Te-rich glasses mostly read high. It followed the changes among bulk Ge–Ga–Se glasses, but among like tellurides it did worse than assuming none. Other temperatures are unchecked, and many such glasses soften or crystallise below 600 K.", "numerical_tests": "In tests on about ten chalcogenide cells, another k-point moved the value at 300 K by up to 4%, and the recommended 500 eV by about 1% at most. Leaving out the Born charges' forces lowered it by 2 to 6%. VASP's force constants, with our own sum, gave 7% more in one cell. Twice the atoms moved GeSe₂'s by −1 ± 3%.", "at_300_k_w_per_m_k": 0.141, "its_standard_error_over_the_cells": 0.004, "by_cell_at_300_k_w_per_m_k": {"1": 0.138, "2": 0.136, "3": 0.129, "4": 0.151, "5": 0.151, "6": 0.139}, "thermal_diffusivity_at_300_k_mm2_per_s": 0.113, "by_temperature_w_per_m_k": {"100 K": 0.131, "150 K": 0.137, "200 K": 0.139, "250 K": 0.14, "300 K": 0.141, "400 K": 0.141, "500 K": 0.142, "600 K": 0.142}, "notes_on_the_results": {"cautions": ["Cell 5: Its response to a field was very uneven, or off by over 10% by the program's estimate, so it was run again without the field."]}}, "minimum_thermal_conductivity": {"method": "Cahill and Pohl's formula, for comparison, with the speeds of sound from Voigt's averages of VASP's r²SCAN+rVV10 elastic constants. For those a learned potential proposed how the ions follow a strain.", "known_error": "It reads high. For about 35 chalcogenides, the value at 300 K was a median 1.3 times the measured one, and 1.1 to 2.1 for eight in ten. Such cells' Young's moduli average about 14% under the measured ones, so the speeds are probably a little low.", "longitudinal_and_transverse_speeds_km_per_s": [2.34, 1.27], "at_300_k_w_per_m_k": 0.27, "at_high_temperature_w_per_m_k": 0.27}, "thermodynamics": {"method": "Our harmonic sums over the same r²SCAN+rVV10 modes of our DFT code, at constant volume.", "known_error": "They weren't checked against measurements. They leave out anharmonicity, expansion, the glass transition and the configurational entropy.", "heat_capacity_j_per_g_k": {"100 K": 0.192, "150 K": 0.22, "200 K": 0.233, "250 K": 0.239, "300 K": 0.243, "400 K": 0.247, "500 K": 0.249, "600 K": 0.25}, "vibrational_entropy_at_300_k_j_per_k_and_mole_of_atoms": 45.0, "zero_point_energy_mev_per_atom": 22.5}, "vibrations": {"method": "Our sums over the same harmonic r²SCAN+rVV10 modes and Allen–Feldman diffusivities of our DFT code, with the cells pooled. A participation ratio is 1 where all atoms share a mode's energy equally.", "known_error": "They weren't checked against measurements. In four cells of various glasses, VASP's wavenumbers agreed within about 5 cm⁻¹ (root mean square). So small a cell describes the lowest band poorly, and overstates a localised mode's participation ratio.", "columns": ["per cent of the modes", "their mean diffusivity in mm²/s", "per cent of the conductivity at 300 K", "their mean participation ratio at Γ", "per cent of the infrared intensity at Γ, by the Born charges of cell 2"], "by_wavenumber_per_cm": {"0 to 20": [2.8, 0.486, 12.3, 0.34, 0.9], "20 to 40": [10.0, 0.277, 25.5, 0.43, 2.4], "40 to 60": [13.8, 0.196, 24.7, 0.44, 4.4], "60 to 80": [13.9, 0.141, 17.9, 0.45, 5.0], "80 to 100": [10.7, 0.097, 9.4, 0.37, 6.8], "100 to 120": [6.2, 0.055, 3.1, 0.25, 3.9], "120 to 140": [5.2, 0.031, 1.4, 0.17, 9.6], "140 to 160": [6.9, 0.029, 1.7, 0.18, 9.9], "160 to 180": [6.0, 0.021, 1.1, 0.13, 8.1], "180 to 200": [4.1, 0.019, 0.7, 0.1, 7.9], "200 to 220": [5.6, 0.016, 0.8, 0.1, 8.4], "220 to 240": [5.4, 0.015, 0.7, 0.09, 13.6], "240 to 260": [4.1, 0.014, 0.4, 0.09, 7.9], "260 to 280": [3.3, 0.008, 0.2, 0.06, 6.7], "280 to 300": [2.1, 0.004, 0.1, 0.05, 4.3]}}, "run_times": ["r²SCAN+rVV10 relaxation, perturbation theory and Allen–Feldman sums in our DFT code, 5 runs (100 atoms): 664 to 1,771 s each on 16 vCPUs (AMD EPYC).", "r²SCAN+rVV10 relaxation, perturbation theory with a field and Allen–Feldman sums in our DFT code, 2 runs (100 atoms): 1,200 to 2,881 s each on 16 vCPUs (AMD EPYC)."]}